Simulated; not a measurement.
{"formula": "SrPdZrS3", "space_group": "P2_1/m", "property": "orbital make-up of the electronic states", "method": {"name": "r²SCAN, with Löwdin's projections of the states", "program": "our DFT code", "known_error": "In our tests on 61 crystals, our DFT code and VASP agreed within 0.05 eV on a centre and 1 point on a share nine times in ten, but another choice of orbitals often changes a share by 10 to 60% of itself, and typically moves a centre by 0.1 eV, or by 0.3 for an early metal's d and 0.7 for a metal's p."}, "notes": ["Our DFT code projects the states on free atoms' orbitals, made orthogonal by Löwdin's method, and our own script averages over energy, so counts and shares are approximate.", "A shell's centre is the mean energy of the middle 80% of its filled states, over all its element's atoms, and its marks are the means around their 10% and 90% points. Its count includes its share of the bonds, so a formally empty shell has one too.", "Energies are from the Fermi level, and states are counted down to −12 eV, or −17 for Zr 4d and S 3p. A shell may have gaps between its marks, so its centre is a mean and needn't be a level. Weight in a distant band can pull a mark far out, and the centre too.", "Densities of states are of both spins, and are converged to about 5%, except beside narrow peaks and in dips. Those at the Fermi level are averaged over about 0.1 eV, so beside a steep edge they take in its tail.", "The rest of the states lies in shells that aren't named, such as most elements' outer s, or in no orbital, as between the atoms. Most metals' empty p shells aren't projected on, so their neighbours' counts and shares take in part of that weight.", "The empty d shell of Sr is projected on for the shares, and not for the counts.", "The d shell of Sr is wide enough to take in part of the neighbours' states, so its weight at the Fermi level can be too high."], "caution": "The crystal's structure or ground state is in some doubt; see the notes after the results.", "values": {"filled_shells": {"Pd 4d": {"electrons_per_atom": 9.2, "centre_eV": -3.09, "lower_mark_eV": -5.3, "upper_mark_eV": -1.3}, "Zr 4d": {"electrons_per_atom": 2.7, "centre_eV": null, "lower_mark_eV": null, "upper_mark_eV": -1.4}, "S 3p": {"electrons_per_atom": 4.9, "centre_eV": -4.17, "lower_mark_eV": -5.7, "upper_mark_eV": -2.0}}, "states_at_the_fermi_level_per_eV_per_atom": 0.13, "mean_states_per_eV_per_atom_in_ranges_from_the_fermi_level": {"−1.5 to 0 eV": 0.26, "−0.3 to 0 eV": 0.11, "0 to 0.3 eV": 0.18, "0 to 1.5 eV": 0.36}, "shares_at_the_fermi_level_percent": {"Pd 4d": 31, "S 3p": 29, "Zr 4d": 27, "Sr 4d": 8, "the rest": 6}, "states_at_the_fermi_level_per_eV_per_atom_of_its_element": {"Sr 4d": 0.058, "Pd 4d": 0.24, "Zr 4d": 0.21, "S 3p": 0.073}}, "structure": {"cell": {"a": 7.654, "b": 3.824, "c": 9.07, "beta": 107.58}, "sites": [["Sr", "2e", 0.2354, 0.25, 0.2711], ["Pd", "2e", 0.1247, 0.25, 0.5872], ["Zr", "2e", 0.6937, 0.25, 0.1783], ["S", "2e", 0.0864, 0.25, 0.8493], ["S", "2e", 0.5632, 0.25, 0.8704], ["S", "2e", 0.6992, 0.25, 0.4555]], "relaxed_in": "r²SCAN", "starting_structure": "a calculated one from the Alexandria database"}, "ground_state": {"method": "r²SCAN", "program": "our DFT code", "energy_above_hull_meV_per_atom": 24, "magnetic_order": "none"}, "notes_on_the_results": {"notes": ["Part of Zr 4d lies far down, among the s bands, which pull its lower mark down to −10.2 eV, and can pull its centre too, which comes out at −4.25 eV, so neither is given as a value.", "Within 1.5 eV of the Fermi level the density of states, per eV and atom and averaged over about 0.1 eV, is highest (1.16) at the upper end of that range. Within 1.5 eV of the Fermi level it is lowest (0.086) at −0.60 eV.", "The remaining notes are on the crystal's structure and ground state.", "The ground state's bands, in r²SCAN, touch or overlap only slightly, and that functional can close a real gap."]}, "run_times": {"this_property": ["Our DFT code, r²SCAN single point with density of states, 2 runs (12 atoms, 180 k-points, 1,224-point k-mesh for the density of states): 34 to 35 s each on 16 vCPUs (AMD EPYC).", "Of these, the runs added for the analysis of the shells (methods run: r²SCAN) used 9.1 vCPU-minutes.", "Of these, the runs added for the analysis of the Fermi level (methods run: r²SCAN) used 9.3 vCPU-minutes.", "A calculation may also rest on runs that weren't added for it."]}}